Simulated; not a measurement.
{"formula": "MgTiO3", "space_group": "R-3", "property": "doping limits", "method": {"name": "r²SCAN supercells of the charged native defects, at one k-point, corrected for their size, and set against HSE06's band edges", "program": "VASP 6.6.1, with our DFT code for the band edges and the permittivity, and pydefect 0.10.1 for the correction", "known_error": "Where two crystals' limits differed by 0.75 eV or more, the one with the lower value had reached the higher measured carrier density in 26 of 26 p-type pairs, mostly against three oxides, and 36 of 47 n-type ones, and in wide gaps the limits can be too hopeful by 0.7 eV or more."}, "notes": ["The limits are from vacancies of Mg, Ti and O; interstitial Mg, Ti and O; the antisites O on Mg, O on Ti, Mg on O, Ti on O, Ti on Mg and Mg on Ti. Net charges are in brackets, with any spin. With its electrons paired, each is taken at its usual charges, or, if it has none, at growing charges of both signs, up to one that is too great for it, and beyond 4 only as far as its ions' full charges lead. Unpaired electrons are tried where one of those states has a level for them. A listed state needn't be the defect's stable one anywhere in the gap, and at a high charge may include carriers that the host traps beside it. The supercell has 80 atoms, and its images lie 10.1 Å apart. There, at one mean-value k-point, away from Γ, VASP relaxed 75 defect structures with PBEsol, and then, with r²SCAN, each defect's best at each charge that it held. A relaxation stops, often at its first step in the second functional, once it is predicted to gain under 4 meV more in the first or 8 meV in the second, and that gain is counted. One that runs out of steps may have up to 50 meV left. The size correction (after Kumagai and Oba) uses a static permittivity of 12 to 21 by axis.", "A limit is the Fermi level at which the first of these native defects costs nothing, and says nothing of whether a dopant dissolves or is shallow.", "Aligned by the mean electrostatic potential, HSE06's valence-band top lies 0.72 eV below r²SCAN's, and its conduction-band bottom 0.56 eV above r²SCAN's, whose gap is 4.03 eV with the supercell's settings. HSE06 can make a gap this wide too narrow, and both limits too hopeful. In our tests the limits were up to 0.7 eV too hopeful in main-group oxides and nitrides, and the gaps fell shortest in salts, while those of titanates and a tantalate were about right. The chemical potentials are bounded by the crystal's competing phases, calculated in our DFT code with r²SCAN at 0 K, and by O₂ at 1000 K and 1 bar, with free energies from CODATA and the NIST-JANAF tables. Any lower form of its own formula is ignored.", "The remaining notes are on the crystal's structure and ground state.", "In a wide-gap oxide of Ti, V, Nb, Ta, Mo or W, the gap in r²SCAN is typically 0 to 15% below the measured edge of absorption, by our tests."], "caution": "Some of these results are doubtful; see the notes after them.", "values": {"host_band_gap_eV": 5.31, "p_type_limit_above_valence_band_eV": 2.11, "n_type_limit_below_conduction_band_eV": 0.26, "growth_for_these_limits": "the best for each doping", "are_only_lower_bounds": true}, "structure": {"cell": {"a": 5.054, "c": 13.879}, "sites": [["Mg", "6c", 0, 0, 0.1454], ["Ti", "6c", 0, 0, 0.356], ["O", "18f", 0.0177, 0.3717, 0.92]], "relaxed_in": "r²SCAN", "starting_structure": "a measured one from the Crystallography Open Database"}, "ground_state": {"method": "r²SCAN", "program": "our DFT code", "energy_above_hull_meV_per_atom": 0, "magnetic_order": "none"}, "notes_on_the_results": {"notes": ["p-type limit: 2.11 eV, counted from the valence-band top into the gap. With the Fermi level there, Ti on Mg (2+) costs nothing. This is in the growth that favours p-type doping most, with chemical potentials, counted from the elements at 0 K, of −4.85 eV for Mg, −8.06 eV for Ti and −1.10 eV for O, in equilibrium with O₂ gas at 1000 K and 1 bar and solid MgO from the Materials Project.", "In that growth, with the Fermi level at the valence-band top, the formation energies, in the order in which the donors would pin it, are −4.21 eV for Ti on Mg (2+), −2.95 eV for interstitial Mg (2+), −5.26 eV for interstitial Ti (4+), −2.43 eV for the O vacancy (2+), −4.20 eV for Mg on O (4+), −6.17 eV for Ti on O (6+), −2.44 eV for interstitial Ti (3+, spin 1/2), −3.81 eV for Ti on O (5+, spin 1/2), −1.12 eV for Mg on O (3+, spin 1/2), −1.17 eV for Ti on O (4+, spin 1), −0.29 eV for Ti on Mg (+, spin 1/2), 1.94 eV for O on Mg (4+, spin 1), 1.86 eV for Ti on O (3+, spin 1/2), 2.47 eV for O on Mg (3+, spin 1/2), 1.17 eV for the O vacancy (+, spin 1/2), 2.46 eV for Mg on O (2+), 3.25 eV for O on Mg (2+, spin 1), 1.68 eV for interstitial Mg (+, spin 1/2), 5.25 eV for Ti on O (2+), 4.27 eV for O on Mg (+, spin 1/2), 6.33 eV for O on Ti (+, spin 3/2), 7.22 eV for Mg on O (+, spin 1/2) and 9.51 eV for Ti on O (+, spin 1/2). Ti on Mg (2+) has 6 O at 1.91 to 2.08 Å, where Mg had 6 O at 2.05 to 2.15 Å.", "n-type limit: 0.26 eV, counted from the conduction-band bottom into the gap. With the Fermi level there, Mg on Ti (2−) costs nothing. By HSE06's edges that is too near the edge to tell whether n-type doping is hindered. This is in the growth that favours n-type doping most, with chemical potentials, counted from the elements at 0 K, of −1.39 eV for Mg, −1.00 eV for Ti and −4.60 eV for O, in equilibrium with solid TiO from the Materials Project and solid Ti₂O₃ from the Materials Project.", "In that growth, with the Fermi level at the conduction-band bottom, the formation energies, in the order in which the acceptors would pin it, are −0.52 eV for Mg on Ti (2−), 0.04 eV for the Mg vacancy (2−), 1.82 eV for the Ti vacancy (4−), 5.00 eV for O on Mg (4−), 4.37 eV for the Ti vacancy (3−, spin 1/2), 2.93 eV for interstitial O (2−), 5.02 eV for O on Mg (3−, spin 1/2), 8.28 eV for O on Ti (4−), 5.40 eV for Mg on O (2−), 6.37 eV for O on Mg (2−), 9.70 eV for O on Ti (3−, spin 1/2), 3.32 eV for Mg on Ti (−, spin 1/2), 4.96 eV for interstitial O (−, spin 1/2), 11.77 eV for O on Ti (2−), 9.38 eV for O on Mg (−, spin 1/2) and 14.51 eV for O on Ti (−, spin 1/2). Mg on Ti (2−) has 6 O at 1.99 to 2.17 Å, where Ti had 6 O at 1.86 to 2.10 Å.", "O on Mg (5+) and O on Ti (2+) are left out, since each doesn't hold that charge here, and takes electrons from the valence band or from distant atoms. O on Ti (6−), O on Ti (5−), Mg on O (4−), Mg on O (−), Mg on O (3−), Ti on O (2−) and Ti on O (−) are left out, since each doesn't hold that charge here, and gives electrons to the conduction band or to distant atoms. Whether a defect holds a charge was tested only in PBEsol or r²SCAN, so a state that is left out might be held with the Fermi level between r²SCAN's band edge and HSE06's. The n-type limit lies beyond r²SCAN's own band edge, so such a state could pin the Fermi level sooner. A hole or an electron in a wide orbital that is made of a band's own states is taken to move with that band's edge from r²SCAN to HSE06. The formation energies above include that change, which is 0.56 eV for interstitial Mg (+, spin 1/2), 0.56 eV for Mg on O (+, spin 1/2) and 2.23 eV for Mg on O (2−).", "A self-trapped electron in the perfect crystal, which isn't counted here, costs nothing with the Fermi level 0.71 eV below the conduction-band bottom, so by this method it pins the Fermi level there first."]}, "run_times": {"this_property": ["Our DFT code, r²SCAN single point (10 atoms, 98 k-points): 4 s on 4 vCPUs (AMD EPYC).", "Our DFT code, HSE06 single point with band energies (10 atoms, 4×4×4 k-mesh, bands at 4 k-points): 26 s on 16 vCPUs (AMD EPYC).", "Our DFT code, r²SCAN single point with band energies (10 atoms, 6×6×6 k-mesh, bands at 4 k-points): 7 s on 4 vCPUs (AMD EPYC).", "Our DFT code, r²SCAN DFPT Γ-point phonons, permittivity and Born charges with their ground state (10 atoms, 98 k-points, 98-point k-mesh for the density and further k-points of its own for the field's response): 7 s on 16 vCPUs (AMD EPYC).", "pydefect, finite-size charge corrections, 120 runs: 2 to 3 s each on 4 vCPUs, summing to 4.6 min.", "Its runs, timed or not, include those on the perfect crystal, and any on an element, but not those behind its hull of competing phases."]}}